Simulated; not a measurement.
{"formula": "Ba2Rh3PdSb4", "space_group": "P-4m2", "property": "optical response and colour of a metal", "method": {"name": "r²SCAN", "program": "dft", "known_error": "In our tests on 21 metals, its reflectance near 633 nm missed the measured one by 4 percentage points in the median, but by 19 to 28 in copper, TiN and AuAl₂, and in an earlier test by 38 in VN."}, "notes": ["The spectrum is that of independent particles, without local fields or spin–orbit coupling. The free electrons' damping isn't calculated, but taken as 0.1 eV. The transitions between bands are smeared by 0.1 eV, and their lifetimes, which would smooth peaks and dips, are left out.", "A reflectance is a flat surface's at normal incidence, and the colour is that of its mirror reflection in daylight. They and ε are means over polarisations. The film is free-standing and has that mean ε, and the sunlight is AM1.5G. The sphere is far smaller than the wavelength, and a value for a range is a mean over photon energy.", "The lowest plasmon is taken as the first energy at which ε₁ rises through zero with an ε₂ under 2, or under 5 if that zero is sharp. The strongest peak of energy loss can lie far higher. Over 8 eV ε₁ often grazes zero, so the plasmon can be many eV wide, and another zero could have counted. Its energy hasn't been tested against measurement."], "values": {"unscreened_plasma_energy_of_free_electrons_eV": 3.94, "least_unscreened_plasma_energy_over_polarisations_eV": 2.55, "polarisation_of_plasmon_and_onset": "across c", "lowest_plasmon_eV": 12.62, "interband_onset_eV": null, "reflectance_percent": {"450 nm": 32, "550 nm": 44, "633 nm": 47, "650 nm": 48}, "permittivity_at_633_nm": {"ε1": -2.3, "ε2": 8.9}, "interband_ε2": {"0.5 eV": 60, "0.75 eV": 42, "1 eV": 30, "1.25 eV": 22, "1.5 eV": 12, "2 eV": 8.8, "3 eV": 6.6, "5 eV": 8.5}, "plasmonic_quality_−ε1/ε2_at_633_nm": 0.26, "colour_CIELAB": {"L*": 72, "a*": 1, "b*": 15, "C*": 15}, "sunlight_absorbed_by_an_opaque_piece_percent": 44, "daylight_through_a_10_nm_film_percent": 49, "width_of_hyperbolic_range_eV": 0.0, "absorption_of_a_small_sphere_in_water_um2_per_um3": {"400 to 700 nm": 28, "700 to 1350 nm": 8.2}, "mean_interband_ε2_from_800_to_2500_nm": 32}, "structure": {"cell": {"a": 4.733, "c": 10.491}, "sites": [["Ba", "2g", 0, 0.5, 0.2488], ["Rh", "1a", 0, 0, 0], ["Rh", "2g", 0, 0.5, 0.6176], ["Pd", "1b", 0.5, 0.5, 0], ["Sb", "1c", 0.5, 0.5, 0.5], ["Sb", "1d", 0, 0, 0.5], ["Sb", "2g", 0, 0.5, 0.8752]], "relaxed_in": "r²SCAN", "starting_structure": "a calculated one from the Alexandria database"}, "ground_state": {"method": "r²SCAN", "program": "dft", "energy_above_hull_meV_per_atom": 29, "magnetic_order": "none"}, "notes_on_the_results": {"notes": ["The free electrons' plasma energy is 3.94 eV (4.5 across c and 2.5 along c). The plasmon is given for light polarised across c, where the crystal conducts best. That polarisation's ε₁ first rises through zero at 2.34 eV, but with an ε₂ of 7.1 that is too damped to count as a plasmon. The lowest zero that is sharp, or has little loss, is the plasmon at 12.62 eV.", "Up to 8 eV, the mean ε₂ of the transitions between bands has a local peak of 8.5 at 5.0 eV. For light polarised across c, the ε₂ of the transitions between bands is already over 1 at 0.3 eV, the lowest energy that is looked at, so no onset is given. A clear window, in which it stays under 1 just above the plasmon, is looked for only where the plasmon lies under 5 eV.", "At 633 nm, by axis, ε is −0.57 + 8.9i across c and −5.8 + 8.8i along c. Depending on the polarisation, it reflects 42% across c and 58% along c, a contrast of 16 points.", "Between 0.5 and 5 eV, a small sphere of it in water absorbs with its most prominent peak at 2.40 eV, where its cross-section for each volume is 34 μm² per μm³ and ε is −2.3 + 5.4i for the polarisation that absorbs most. By 5 eV that cross-section has risen further, to 43. The sphere's plasmon needs ε₁ near −3.5 and a small ε₂.", "From 5.71 eV to 7.16 eV, ε₁ is negative for one polarisation and positive for another, and that is the widest of several such stretches. But to count as hyperbolic it has to be larger in size than ε₂ in both, and no such range is 0.05 eV wide. Within that stretch it comes nearest at 6.24 eV, where ε is −0.97 + 6.2i across c and 1.8 + 5.4i along c."]}, "run_times": {"this_property": ["r²SCAN single point with independent-particle optics (10 atoms, 294 k-points, 147-point k-mesh for the optics, 174 bands, k·p interpolation between the k-points): 2.1 min on 4 vCPUs (AMD EPYC)."]}}